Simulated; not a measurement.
{"formula": "Y2Pt3Al", "space_group": "P6_3/mmc", "property": "Bader charges", "method": {"name": "r²SCAN, with Bader's analysis of the density", "program": "our DFT code", "known_error": "In our tests on over 100 crystals, our DFT code's and VASP's mean charges of an element differed by 0.01 e in the median, and by about 0.3 e at most, in perchlorates, where our DFT code's match a calculation with all the electrons."}, "notes": ["A Bader charge is not an oxidation state: in a salt it's usually smaller, and in an alloy it also counts how the atoms share the space.", "Our own script averages the atoms' charges, and gives any maximum of the density on a bond between two like atoms of a non-metal or metalloid to those atoms.", "Electrons between the atoms, as in an electride, count as an atom's unless the density has a maximum there.", "The values leave out spin–orbit coupling."], "structure": {"cell": {"a": 5.549, "c": 8.299}, "sites": [["Y", "4f", "1/3", "2/3", 0.0602], ["Pt", "6h", 0.832, 0.664, 0.25], ["Al", "2a", 0, 0, 0]], "relaxed_in": "r²SCAN", "starting_structure": "a calculated one from the Alexandria database"}, "values": {"mean_charges_e": {"Y": 1.71, "Pt": -1.68, "Al": 1.62}, "mean_basin_volumes_Å3": {"Y": 14.6, "Pt": 24.5, "Al": 8.1}}, "ground_state": {"method": "r²SCAN", "program": "our DFT code", "energy_above_hull_meV_per_atom": 49, "magnetic_order": "none"}, "run_times": {"this_property": ["Our DFT code, r²SCAN single point with Bader charges (12 atoms, 486 k-points): 46 s on 4 vCPUs (Intel Xeon)."]}}